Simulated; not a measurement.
{"formula": "La5P4Te", "space_group": "Immm", "property": "Bader charges", "method": {"name": "r²SCAN+rVV10, with Bader's analysis of the density", "program": "our DFT code", "known_error": "In our tests on over 100 crystals, our DFT code's and VASP's mean charges of an element differed by 0.01 e in the median, and by about 0.3 e at most, in perchlorates, where our DFT code's match a calculation with all the electrons."}, "notes": ["A Bader charge is not an oxidation state: in a salt it's usually smaller, and in an alloy it also counts how the atoms share the space.", "Our own script averages the atoms' charges, and gives any maximum of the density on a bond between two like atoms of a non-metal or metalloid to those atoms.", "Electrons between the atoms, as in an electride, count as an atom's unless the density has a maximum there.", "The values leave out spin–orbit coupling."], "values": {"mean_charges_e": {"La": 1.67, "P": -1.77, "Te": -1.29}, "mean_basin_volumes_Å3": {"La": 22.8, "P": 33.6, "Te": 39.4}}, "structure": {"cell": {"a": 4.307, "b": 6.152, "c": 21.736}, "sites": [["La", "2a", 0, 0, 0], ["La", "4i", 0, 0, 0.1987], ["La", "4i", 0, 0, 0.3883], ["P", "4j", 0.5, 0, 0.0996], ["P", "4j", 0.5, 0, 0.2971], ["Te", "2d", 0.5, 0, 0.5]], "relaxed_in": "r²SCAN+rVV10", "starting_structure": "a calculated one from the Alexandria database"}, "ground_state": {"method": "r²SCAN+rVV10", "program": "our DFT code", "energy_above_hull_meV_per_atom": 20, "magnetic_order": "none"}, "run_times": {"this_property": ["Our DFT code, r²SCAN+rVV10 single point with Bader charges (10 atoms, 336 k-points): 14 s on 16 vCPUs (AMD EPYC)."]}}